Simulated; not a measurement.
{"formula": "CH3N5", "space_group": "P2_12_12_1", "property": "Bader charges", "method": {"name": "r²SCAN+rVV10, with Bader's analysis of the density", "program": "our DFT code", "known_error": "In our tests on over 100 crystals, our DFT code's and VASP's mean charges of an element differed by 0.01 e in the median, and by about 0.3 e at most, in perchlorates, where our DFT code's match a calculation with all the electrons."}, "notes": ["Sites are numbered by element in the order of the structure's list, and are given only where an element's atoms differ by 0.05 e or more.", "A Bader charge is not an oxidation state: in a salt it's usually smaller, and in an alloy it also counts how the atoms share the space.", "Our own script averages the atoms' charges, and gives any maximum of the density on a bond between two like atoms of a non-metal or metalloid to those atoms.", "The remaining notes are on the crystal's structure and ground state.", "In a crystal of molecules, the gap in r²SCAN+rVV10 was typically 35 to 45% narrower than by G₀W₀ in our tests."], "values": {"mean_charges_e": {"C": 1.67, "H": 0.51, "N": -0.64}, "charges_of_unlike_sites_e": {"H1": 0.49, "H2": 0.49, "H3": 0.55, "N1": -1.34, "N2": -0.1, "N3": -0.12, "N4": -0.88, "N5": -0.76}, "mean_basin_volumes_Å3": {"C": 4.7, "H": 2.5, "N": 13.2}}, "structure": {"cell": {"a": 3.487, "b": 5.07, "c": 17.748}, "sites": [["C", "4a", 0.1067, 0.1084, 0.3973], ["H", "4a", 0.155, 0.5021, 0.0052], ["H", "4a", -0.0504, 0.7407, 0.4339], ["H", "4a", 0.19, 0.1241, 0.8044], ["N", "4a", -0.0247, 0.9343, 0.4473], ["N", "4a", 0.1412, 0.7173, 0.7958], ["N", "4a", 0.2224, 0.5328, 0.8424], ["N", "4a", 0.2463, 0.9459, 0.829], ["N", "4a", 0.1216, 0.3703, 0.4066]], "relaxed_in": "r²SCAN+rVV10", "starting_structure": "a measured one from the Crystallography Open Database"}, "ground_state": {"method": "r²SCAN+rVV10", "program": "our DFT code", "energy_above_hull_meV_per_atom": 214, "magnetic_order": "none"}, "notes_on_the_results": {"notes": ["The remaining notes are on the crystal's structure and ground state.", "Its volume ends 7% smaller than in the measured structure from which it began. The calculation leaves out thermal and zero-point expansion."]}, "run_times": {"this_property": ["Our DFT code, r²SCAN+rVV10 single point with Bader charges (36 atoms, 144 k-points): 20 s on 16 vCPUs (AMD EPYC)."]}}